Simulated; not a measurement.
{"formula": "Na3Ca2EuBiSb2", "space_group": "Amm2", "property": "relaxed structure and formation energy", "method": {"name": "r²SCAN+rVV10", "program": "dft"}, "notes": ["A learned potential took the relaxation's first steps, and DFT finished it. No distortion of lower symmetry was looked for, except any that an order of spins or orbitals brings, so the crystal may be unstable against one.", "The values with spin–orbit coupling rest on a further run, with no atom moved and the spins started along c. All the others leave it out.", "The hull is built from a list of measured and predicted phases of these elements, in the same method. Most of those were relaxed by a learned potential and then loosely by DFT, which in a few left the potential's cell as it was.", "Without spin–orbit coupling, which lowers free atoms of Tl, Pb, Bi and Po, the cohesive energy is too high.", "A label such as Na1 counts that element's sites, in the structure's order.", "Our list of phases has no other structure of this formula, so none was compared.", "r²SCAN can make the volume of a compound of divalent Eu 5% too small.", "Its two gaps alone don't show whether spin–orbit coupling has inverted the bands.", "With spin–orbit coupling a gap in r²SCAN+rVV10 is usually too narrow, unless the bands are inverted, so it needn't be nearer the real one than the gap without.", "r²SCAN+rVV10 can choose the wrong magnetic order, or give one to a crystal that really has none."], "caution": "Some of these results are doubtful; see the notes after them.", "structure": {"cell": {"a": 4.738, "b": 14.01, "c": 7.99}, "sites": [["Na", "2a", 0, 0, 0], ["Na", "4d", 0, 0.1226, 0.3678], ["Ca", "4e", 0.5, 0.21, 0.0371], ["Eu", "2b", 0.5, 0, 0.6695], ["Bi", "2b", 0.5, 0, 0.2424], ["Sb", "4d", 0, 0.1689, 0.7472]], "relaxed_in": "r²SCAN+rVV10", "before_relaxation": {"source": "a calculated one from the Open Quantum Materials Database", "space_group": "Amm2", "cell": {"a": 4.748, "b": 14.065, "c": 8.017}, "sites": [["Na", "2a", 0, 0, 0], ["Na", "4d", 0, 0.1233, 0.3682], ["Ca", "4e", 0.5, 0.2102, 0.0361], ["Eu", "2b", 0.5, 0, 0.6686], ["Bi", "2b", 0.5, 0, 0.2449], ["Sb", "4d", 0, 0.1685, 0.7472]]}}, "values": {"formation_energy_eV_per_atom": -0.922, "energy_above_hull_meV_per_atom": 4, "cohesive_energy_eV_per_atom": 2.96, "band_gap_eV": 0.31, "gap_is_direct": true, "least_direct_gap_eV": 0.31, "density_g_per_cm3": 4.72, "volume_Å3_per_atom": 29.46, "magnetic_order": "ferromagnetic", "kind_of_order_is_decided_in_this_method": false, "net_moment_μB_per_formula_unit": 7.0, "formation_energy_with_spin_orbit_eV_per_atom": -0.915, "band_gap_with_spin_orbit_eV": 0.07, "dimensions_of_bonding": 3, "is_polar": true, "nearest_neighbours_Å": {"Na–Bi": 3.06, "Na–Sb": 3.07, "Ca–Sb": 3.36, "Eu–Sb": 3.41}, "neighbours": {"Na1": "2 Bi at 3.06 Å, 2 Sb at 3.11 Å, 2 Na at 3.40 Å, 2 Eu at 3.55 Å and 4 Ca at 3.79 Å", "Na2": "2 Sb at 3.07 and 3.10 Å, 2 Bi at 3.09 Å, 2 Na at 3.40 and 3.44 Å, 4 Ca (2 at 3.60 and 2 at 3.75 Å) and 2 Eu at 3.79 Å", "Ca": "4 Sb at 3.36 Å, 1 Bi at 3.37 Å and 6 Na (2 at 3.60, 2 at 3.75 and 2 at 3.79 Å)", "Eu": "4 Sb at 3.41 Å, 1 Bi at 3.41 Å and 6 Na (2 at 3.55 and 4 at 3.79 Å)", "Bi": "6 Na (2 at 3.06 and 4 at 3.09 Å), 2 Ca at 3.37 Å and 1 Eu at 3.41 Å", "Sb": "3 Na (1 at 3.07, 1 at 3.10 and 1 at 3.11 Å), 4 Ca at 3.36 Å and 2 Eu at 3.41 Å"}, "lowest_mixture_of_other_formulas": [{"formula": "NaCaSb", "space_group": "Pnma", "share_of_atoms": 0.667, "formation_energy_eV_per_atom": -0.958, "structure_is_by_analogy": true}, {"formula": "NaEuBi", "space_group": "P-62m", "share_of_atoms": 0.333, "formation_energy_eV_per_atom": -0.862, "structure_is_by_analogy": true}], "energy_above_that_mixture_meV_per_atom": 4}, "notes_on_the_results": {"notes": ["Another state ties with parallel spins, which are shown by convention.", "The formation energy is relative to bcc Na, fcc Ca, distorted bcc Eu (antiferromagnetic in r²SCAN+rVV10), rhombohedral Bi and rhombohedral Sb.", "The magnetic order is undecided, since the lowest states are too close to rank with confidence.", "The gap depends on the order: in r²SCAN+rVV10 and on the same k-points, another state, with opposed spins and no net moment, has a gap that is 0.11 eV wider.", "The band gap is direct, at Γ. Both edges of the gap belong to the majority spin. r²SCAN puts europium's filled 4f states too high, so the real gap may be much wider than r²SCAN's."], "on_the_method": {"known_error": "On compounds with a large volume per atom in our tests, it missed measured formation enthalpies by 0.06 eV per atom and volumes by 1.7% on average. Its competing phases and elements may have used any of our builds. Put on one zero, their energies agreed within 0.13 meV per atom in nine of ten, but about one magnetic run in fifty ended in another state."}}, "run_times": {"relaxation_and_ground_state": ["The learned potential PET-OMat, first guess at the structure, which DFT may not use (9 atoms): 9 s on 4 vCPUs (AMD EPYC).", "r²SCAN+rVV10 single point, 5 runs (9 atoms, spin-polarised): from 15 s (45 k-points) to 48 s (80 k-points, light settings) on 4 vCPUs (Intel Xeon), summing to 2.6 min.", "r²SCAN+rVV10 single point, 10 runs (spin-polarised): from 6 s (18 atoms, 32 k-points, light settings) to 28 s (36 atoms, 20 k-points, light settings) on 16 vCPUs, summing to 2.4 min.", "r²SCAN+rVV10 relaxation (9 atoms, 72 k-points, spin-polarised, 5 steps): 28 s on 16 vCPUs (Intel Xeon).", "r²SCAN+rVV10 single point with band energies, 2 runs (9 atoms, 240 k-points, spin-polarised): 22 s (bands at 104 k-points) and 26 s (bands at 4 k-points) on 16 vCPUs.", "r²SCAN+rVV10 single point with band energies (9 atoms, 48 k-points, bands at 9 k-points, spin-polarised): 32 s on 4 vCPUs (Intel Xeon).", "r²SCAN+rVV10+SOC single point with band energies, 2 runs (9 atoms, 48 k-points): 20 s (bands at 9 k-points) and 69 s (with a search for the band edges over many further k-points) on 16 vCPUs (Intel Xeon).", "Together these used 96 vCPU-minutes."]}}